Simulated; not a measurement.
{"formula": "WMo3Te2Se6", "space_group": "P-6m2", "property": "spin–orbit splittings at the band edges", "method": {"name": "r²SCAN with spin–orbit coupling", "program": "dft", "known_error": "In our tests on 11 semiconductors with no atom heavier than tellurium, r²SCAN's split-off energies were typically 5% under the measured ones (in Carrier and Wei, arXiv:cond-mat/0403409), while its gaps are usually too narrow, and its spin splittings have had only one test against measurement (Sakano et al., arXiv:1205.3005)."}, "notes": ["The bands, and so the gap, were made self-consistent with spin–orbit coupling, with no atom moved.", "The remaining notes are on the crystal's structure and ground state.", "Without spin–orbit coupling, a narrow gap in r²SCAN+rVV10 of a compound of Sb, Te, Hg or Tl can be too wide as well as too narrow.", "With spin–orbit coupling a gap in r²SCAN+rVV10 is usually too narrow, so it needn't be nearer the real one than the gap without."], "caution": "Some of these results are doubtful; see the notes after them.", "structure": {"cell": {"a": 3.362, "c": 26.747}, "sites": [["W", "1a", 0, 0, 0], ["Mo", "1b", 0, 0, 0.5], ["Mo", "2h", "1/3", "2/3", 0.2572], ["Te", "2h", "1/3", "2/3", 0.07], ["Se", "2g", 0, 0, 0.1959], ["Se", "2g", 0, 0, 0.3184], ["Se", "2h", "1/3", "2/3", 0.4387]], "relaxed_in": "r²SCAN+rVV10", "starting_structure": "a calculated one from the Alexandria database"}, "values": {"r²SCAN_gap_without_the_coupling_eV": 0.6, "r²SCAN_gap_with_the_coupling_eV": 0.38, "valence_top_at": "K", "conduction_bottom_at": "K", "valence_spin_splitting_meV": 410, "conduction_spin_splitting_meV": 4}, "ground_state": {"method": "r²SCAN+rVV10", "program": "dft", "energy_above_hull_meV_per_atom": 44, "magnetic_order": "none"}, "notes_on_the_results": {"notes": ["In so narrow a gap the coupling may have inverted the bands, which this calculation doesn't check.", "Without the coupling, the conduction edge at K has three levels within 4.1 meV. With it, the second pair of levels there lies 4.2 meV higher than the first, and the third 22 meV higher. The closest fit to one threefold level has a split-off energy of 16 meV. That doesn't count as a value, since unrelated levels can fit so small an energy by chance.", "Without the coupling, the valence edge isn't a threefold level that lies clear of the other bands, so it gets no split-off energy.", "Spins at the valence edge: the band's two branches lie 413 meV apart, with their spins along [0 0 1]. The edge is a valley away from the k-points at which time reversal makes them meet, so it has no linear coefficient. Of such points the band comes nearest to the edge at M, 270 meV lower, near which its branches part by 2αk, with α of 1.60 eV Å along [0 1 0] and next to nothing across it.", "Spins at the conduction edge: the next level's spin isn't opposed to the edge's. The edge and the nearest level with an opposed spin lie 4.2 meV apart. The edge is a valley away from the k-points at which time reversal makes them meet, so it has no linear coefficient.", "The remaining notes are on the crystal's structure and ground state.", "Another structure of this formula, one from the Materials Project in space group P-6m2 too but with its atoms arranged differently, lies 20 meV per atom below the crystal."]}, "run_times": {"this_property": ["r²SCAN single point, 2 runs (12 atoms): 9 s (49 k-points) and 23 s (242 k-points) on 4 vCPUs (AMD EPYC).", "r²SCAN single point with band energies (12 atoms, 162 k-points, bands at 65 k-points): 15 s on 16 vCPUs (AMD EPYC).", "r²SCAN single point with band energies, 2 runs (12 atoms, 162 k-points): 21 s (bands at 10 k-points) and 22 s (bands at 15 k-points) on 4 vCPUs (AMD EPYC).", "r²SCAN+SOC single point with band energies (12 atoms, 64 k-points, with a search for the band edges over many further k-points): 40 s on 16 vCPUs (AMD EPYC).", "Together these used 20 vCPU-minutes."]}}